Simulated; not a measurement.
{"formula": "Y2Rh2Ga", "space_group": "C2/c", "property": "electric field gradients and quadrupole couplings", "method": {"name": "r²SCAN", "program": "dft", "known_error": "In our tests on 74 crystals, 83 quadrupole couplings of various elements lay typically 10% from the measured ones, and within 25% four times in five, though small ones can be far off."}, "notes": ["The gradients are for atoms at rest. Vzz is the tensor's principal value of largest size. A coupling is the size of eQVzz/h, for the isotope's tabulated quadrupole moment Q (Stone, IAEA, INDC(NDS)-0833, 2021)."], "caution": "Some of these results are doubtful; see the notes after them.", "values": {"sites": {"Y": {"Vzz_1e21_V_per_m2": 6.35, "asymmetry": 0.87}, "Rh": {"Vzz_1e21_V_per_m2": -13.4, "asymmetry": 0.98}, "Ga": {"Vzz_1e21_V_per_m2": -5.99, "asymmetry": 0.12, "Vzz_axis": "at 16° to its shortest bond (to Rh)", "isotope": "69Ga", "quadrupole_coupling_size_MHz": 24.8, "highest_NQR_line_MHz": 12.4}}}, "structure": {"cell": {"a": 10.084, "b": 5.403, "c": 7.574, "beta": 104.52}, "sites": [["Y", "8f", 0.1462, 0.1498, 0.149], ["Rh", "8f", 0.1321, 0.3619, 0.5062], ["Ga", "4e", 0, 0.6442, 0.25]], "relaxed_in": "r²SCAN", "starting_structure": "a calculated one from the Alexandria database"}, "ground_state": {"method": "r²SCAN", "program": "dft", "energy_above_hull_meV_per_atom": 6, "magnetic_order": "none"}, "notes_on_the_results": {"notes": ["By Löwdin's projections, Ga's p orbital along the axis of Vzz holds 0.83 electrons, and the two across it 0.81 each on average. These counts move charge from anions to cations, so they compare only between sites with like neighbours, and to about 0.03 electron. In our tests an imbalance of under 0.2 electron followed the gradient poorly.", "At Y and Rh, a coarser mesh of k-points may change the gradient by up to a quarter, or by 0.04 × 10²¹ V/m² where it is small.", "Where the asymmetry is near 1, Vzz's sign and axis say little.", "The remaining notes are on the crystal's structure and ground state.", "The crystal lies 6 meV per atom above another structure of this formula, one built by analogy with a form of Y₂Co₂Ga, in space group Immm."]}, "run_times": {"this_property": ["r²SCAN single point with electric field gradients, 2 runs (10 atoms): 21 s (1,008 k-points) and 40 s (2,160 k-points) on 16 vCPUs (AMD EPYC).", "r²SCAN single point (10 atoms, 486 k-points): 16 s on 16 vCPUs (AMD EPYC).", "Together these used 21 vCPU-minutes."]}}